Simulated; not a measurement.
{"formula": "Ba3PdBi", "space_group": "P2_1/m", "property": "relaxed structure and formation energy", "method": {"name": "r²SCAN+rVV10", "program": "dft"}, "notes": ["A learned potential took the relaxation's first steps, and DFT finished it. No distortion of lower symmetry was looked for, except any that an order of spins or orbitals brings, so the crystal may be unstable against one.", "In our tests the cohesive energies of 22 transition metals missed by 0.4 eV per atom on average, and a compound carries its elements' errors in proportion.", "Without spin–orbit coupling, which lowers free atoms of Tl, Pb, Bi and Po, the cohesive energy is too high.", "A label such as Ba1 counts that element's sites, in the structure's order.", "The formation energy is relative to bcc Ba, fcc Pd (ferromagnetic in r²SCAN+rVV10, unlike the real metal; the moments lower that metal by about 10 meV per Pd atom) and rhombohedral Bi.", "Our list of phases has no other structure of this formula, so none was compared."], "caution": "Some of these results are doubtful; see the notes after them.", "structure": {"cell": {"a": 9.048, "b": 4.842, "c": 9.647, "beta": 95.25}, "sites": [["Ba", "2e", 0.093, 0.25, 0.3223], ["Ba", "2e", 0.2824, 0.25, 0.9612], ["Ba", "2e", 0.6349, 0.25, 0.3901], ["Pd", "2e", 0.1408, 0.25, 0.6461], ["Bi", "2e", 0.6177, 0.25, 0.7717]], "relaxed_in": "r²SCAN+rVV10", "before_relaxation": {"source": "a calculated one from the Alexandria database", "space_group": "P2_1/m", "cell": {"a": 9.287, "b": 4.897, "c": 9.778, "beta": 95.96}, "sites": [["Ba", "2e", 0.0892, 0.25, 0.3229], ["Ba", "2e", 0.2885, 0.25, 0.9613], ["Ba", "2e", 0.6315, 0.25, 0.3914], ["Pd", "2e", 0.1443, 0.25, 0.6489], ["Bi", "2e", 0.6192, 0.25, 0.775]]}}, "values": {"formation_energy_eV_per_atom": -0.761, "energy_above_hull_meV_per_atom": 92, "cohesive_energy_eV_per_atom": 3.5, "band_gap_eV": 0.0, "states_at_fermi_level_per_eV_per_atom": 0.22, "unenhanced_sommerfeld_coefficient_mJ_per_K2_per_mol_of_atoms": 0.51, "density_g_per_cm3": 5.74, "volume_Å3_per_atom": 42.09, "magnetic_order": "antiferromagnetic", "kind_of_order_is_decided_in_this_method": true, "net_moment_μB_per_formula_unit": 0.0, "dimensions_of_bonding": 3, "is_polar": false, "nearest_neighbours_Å": {"Ba–Pd": 3.11, "Ba–Bi": 3.59}, "neighbours": {"Ba1": "3 Pd (1 at 3.11 and 2 at 3.25 Å), 2 Bi at 3.74 Å and 1 Ba at 4.02 Å", "Ba2": "1 Pd at 3.19 Å, 3 Bi (2 at 3.59 and 1 at 3.68 Å) and 1 Ba at 4.02 Å", "Ba3": "2 Pd at 3.20 Å (98° apart), 3 Bi (2 at 3.59 and 1 at 3.70 Å) and 7 Ba (2 at 4.16, 1 at 4.25 and 4 at 4.29 Å)", "Pd": "6 Ba at 3.11 to 3.25 Å [octahedron, angles 83 to 98°]", "Bi": "8 Ba at 3.59 to 3.74 Å"}, "lowest_mixture_of_other_formulas": [{"formula": "Ba5Bi3", "space_group": "P6_3/mcm", "share_of_atoms": 0.533, "formation_energy_eV_per_atom": -1.155, "structure_is_from": "the Materials Project"}, {"formula": "Ba5Pd4", "space_group": "Pnma", "share_of_atoms": 0.3, "formation_energy_eV_per_atom": -0.52, "structure_is_by_analogy": true}, {"formula": "Ba3Pd2", "space_group": "R-3", "share_of_atoms": 0.167, "formation_energy_eV_per_atom": -0.483, "structure_is_by_analogy": true}], "energy_above_that_mixture_meV_per_atom": 92}, "notes_on_the_results": {"notes": ["The hull is built from a list of measured and predicted phases of these elements, in the same method. Most of those were relaxed by a learned potential and then loosely by DFT, which in a few left the potential's cell as it was. Unlike the crystal, the competing phases and elements weren't searched for opposed orders of spins that no one atom holds, which could lower some of them.", "The states at the Fermi level are averaged over about 0.1 eV. Its bands overlap so little that this average may be what gives it most of them, so they and the Sommerfeld coefficient are only rough.", "Each spin is spread over several atoms or lies between them. The spin density's absolute value adds up to 0.63 μB per formula unit, and the moments within atomic spheres, without their signs, to 0.06. The state that counts as parallel spins has a net moment of 0.40 μB per formula unit. DFT often gives a metal weak moments that the real one lacks, so this one's may not be real.", "It has no gap, as the valence and conduction bands overlap, by at least 0.08 eV.", "Its bands and formation energy have no values with spin–orbit coupling, since the run with it ended with other moments than the run without, which may or may not be the coupling's doing.", "The calculation leaves out spin–orbit coupling, which would change its few states at the Fermi level."], "on_the_method": {"known_error": "On compounds with a large volume per atom in our tests, it missed measured formation enthalpies by 0.06 eV per atom and volumes by 1.7% on average. Its competing phases and elements may have used any of our builds. Put on one zero, their energies agreed within 0.13 meV per atom in nine of ten, but about one magnetic run in fifty ended in another state."}}, "run_times": {"relaxation_and_ground_state": ["The learned potential PET-MAD, first guess at the structure, which DFT may not use (10 atoms): 11 s on 4 vCPUs (Intel Xeon).", "r²SCAN+rVV10 single point, 2 runs (10 atoms): 15 s (80 k-points, light settings) and 22 s (24 k-points, spin-polarised) on 4 vCPUs (AMD EPYC).", "r²SCAN+rVV10 single point, 8 runs (10 atoms, 80 k-points, spin-polarised, light settings): 14 to 33 s each on 16 vCPUs (AMD EPYC), summing to 2.5 min.", "r²SCAN+rVV10 relaxation, 2 runs (10 atoms, spin-polarised): 38 s (90 k-points, 6 steps) and 45 s (210 k-points, 2 steps) on 16 vCPUs (AMD EPYC).", "r²SCAN+rVV10 single point, 24 runs (spin-polarised): from 15 s (10 atoms, 36 k-points, light settings) to 8.3 min (10 atoms, 210 k-points) on 4 vCPUs (Intel Xeon), summing to 44 min.", "r²SCAN+rVV10 relaxation (10 atoms, 90 k-points, spin-polarised, 6 steps): 19 min on 4 vCPUs (Intel Xeon).", "r²SCAN+rVV10 relaxation (10 atoms, 210 k-points, spin-polarised, 2 steps): 2.4 min on 16 vCPUs (Intel Xeon).", "r²SCAN+rVV10 single point with band energies (10 atoms, 210 k-points, bands at 181 k-points, spin-polarised): 2.1 min on 16 vCPUs (Intel Xeon).", "r²SCAN+rVV10 single point with band energies (10 atoms, 210 k-points, bands at 24 k-points, spin-polarised): 4.5 min on 4 vCPUs (Intel Xeon).", "r²SCAN+rVV10 single point with density of states (10 atoms, 48 k-points, 384-point k-mesh for the density of states, spin-polarised): 7.5 min on 4 vCPUs (Intel Xeon).", "r²SCAN+rVV10 single point with density of states (10 atoms, 48 k-points, 384-point k-mesh for the density of states, spin-polarised): 5.9 min on 16 vCPUs (Intel Xeon).", "r²SCAN+rVV10+SOC single point with density of states (10 atoms, 48 k-points, 384-point k-mesh for the density of states): 20 min on 16 vCPUs (Intel Xeon).", "r²SCAN+rVV10+SOC single point with band energies (10 atoms, 48 k-points, bands at 15 k-points): 28 min on 4 vCPUs (Intel Xeon).", "Together these used 16 vCPU-hours."]}}